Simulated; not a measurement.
{"formula": "V4Zn5", "space_group": "I4/mmm", "property": "surface energy and work function", "of": {"face": "(1 1 0)", "termination": "half a plane of Zn, with V2Zn at 2.10 Å beneath it as cut"}, "method": {"name": "r²SCAN on a slab", "program": "dft", "known_error": "In our r²SCAN tests on four faces of Fe and Ni, work functions were 0.25 to 1.0 eV too low, and Fe's mean surface energy matched measurement; other magnets' are untested."}, "notes": ["Those differ slightly, which adds to the error of any difference between the runs, and can by itself fail a check.", "The slab was started in the crystal's magnetic order, and no other was tried at the face.", "The surface stress is rough: in our test on one face of a metal, it went from 0.8 to 1.9 N/m with the mesh and the thickness.", "The moments are sizes, for each element's outermost atoms, however deep those lie. Each is within a sphere whose radius is about 0.4 of its atom's shortest bond, so a change in that bond at the face changes the value by that alone.", "The cut leaves half of one plane on each side, and a face that ends in a whole plane can have very different values.", "The cut breaks 40.0 V–Zn (2.66 to 2.99 Å) and 30.0 Zn–Zn (2.56 to 2.96 Å) bonds per nm², for the two new faces together.", "The slab is bare and stoichiometric. A learned potential (PET-OMat) chose its cut and starting positions, from which r²SCAN relaxed it. A reconstruction may have been missed, and no other thickness was tried."], "caution": "The crystal's structure or ground state is in some doubt; see the notes after the results.", "values": {"surface_energy_J_per_m2": 1.79, "work_function_eV": 4.23, "tensile_surface_stress_averaged_over_directions_N_per_m": 1.4, "outer_atoms_move_out_from_slab_middle_A": {"Zn": -0.08}, "moment_within_spheres_of_topmost_atoms_μB": {"V": 1.09}, "their_moment_within_spheres_in_the_crystal_μB": {"V": 0.83}}, "structure": {"cell": {"a": 8.727, "c": 3.244}, "sites": [["V", "8i", 0.3421, 0, 0], ["Zn", "2a", 0, 0, 0], ["Zn", "8h", 0.3304, 0.3304, 0]], "relaxed_in": "r²SCAN", "starting_structure": "a calculated one from the Materials Project", "slab": {"atoms": 36, "thickness_A": 12.3, "surface_cell": {"a": 3.24, "b": 12.34, "gamma": 90.0}}}, "ground_state": {"method": "r²SCAN", "program": "dft", "energy_above_hull_meV_per_atom": 39, "magnetic_order": "antiferromagnetic"}, "notes_on_the_results": {"notes": ["Another cut of this face gives 1.66 J/m², as the mean of its two sides.", "The remaining notes are on the crystal's structure and ground state.", "DFT often gives a metal weak moments that the real one lacks, so this one's may not be real."]}, "run_times": {"this_property": ["The learned potential PET-OMat, first guess at the structure, which DFT may not use (9 atoms): 9 s on 4 vCPUs (AMD EPYC).", "The learned potential PET-OMat, screening and relaxations of candidate slabs, 3 runs (at most 96 atoms): from 42 s (1 face) to 1.9 min (12 faces) on 16 vCPUs (Intel Xeon), summing to 3.3 min.", "r²SCAN relaxation in a fixed cell (18 atoms, 72 k-points, spin-polarised, cell with vacuum, 5 steps): 10 min on 16 vCPUs (AMD EPYC).", "r²SCAN single point, 10 runs (spin-polarised): from 48 s (9 atoms, 1,782 k-points) to 4.9 min (72 atoms, 42 k-points, cell with vacuum) on 16 vCPUs, summing to 22 min.", "r²SCAN relaxation in a fixed cell, 4 runs (spin-polarised, cell with vacuum): from 74 s (27 atoms, 60 k-points, 5 steps) to 6.1 min (72 atoms, 20 k-points, 9 steps) on 16 vCPUs (AMD EPYC), summing to 12 min.", "Together these used 13 vCPU-hours.", "These runs were for 5 cuts of its faces together."]}}